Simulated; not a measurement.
{"formula": "Sc2IrGa", "space_group": "P4/mmm", "property": "Bader charges", "method": {"name": "r²SCAN, with Bader's analysis of the density", "program": "our DFT code", "known_error": "In our tests on over 100 crystals, our DFT code's and VASP's mean charges of an element differed by 0.01 e in the median, and by about 0.3 e at most, in perchlorates, where our DFT code's match a calculation with all the electrons."}, "notes": ["A Bader charge is not an oxidation state: in a salt it's usually smaller, and in an alloy it also counts how the atoms share the space.", "Our own script averages the atoms' charges, and gives any maximum of the density on a bond between two like atoms of a non-metal or metalloid to those atoms.", "Electrons between the atoms, as in an electride, count as an atom's unless the density has a maximum there.", "The values leave out spin–orbit coupling."], "caution": "The crystal's structure or ground state is in some doubt; see the notes after the results.", "structure": {"cell": {"a": 4.654, "c": 3.224}, "sites": [["Sc", "2e", 0, 0.5, 0.5], ["Ir", "1a", 0, 0, 0], ["Ga", "1c", 0.5, 0.5, 0]], "relaxed_in": "r²SCAN", "starting_structure": "a calculated one from the Alexandria database"}, "values": {"mean_charges_e": {"Sc": 1.55, "Ir": -2.08, "Ga": -1.02}, "mean_basin_volumes_Å3": {"Sc": 10.5, "Ir": 27.4, "Ga": 21.4}}, "ground_state": {"method": "r²SCAN", "program": "our DFT code", "energy_above_hull_meV_per_atom": 22, "magnetic_order": "none"}, "notes_on_the_results": {"notes": ["The remaining notes are on the crystal's structure and ground state.", "Another structure of this formula, one from OQMD in space group P4/mmm too but with its atoms arranged differently, lies 7 meV per atom below the crystal."]}, "run_times": {"this_property": ["Our DFT code, r²SCAN single point with Bader charges (4 atoms, 2,800 k-points): 18 s on 4 vCPUs (AMD EPYC)."]}}